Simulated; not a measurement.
{"series": "Scattering at the faces of TiSi2 (C54), with a thin quenched layer of TiN", "what_changes": "the face", "about": "These values are gathered from the members' own records, and the series may have further members that aren't given here. A pair of members is compared in the methods that have both. The methods disagree on it if two put it in opposite orders, each by more than any stated margin, and it's otherwise too close to tell if one is within that margin. Signs are counted likewise. A percentage is null where the mean size is within the margin. Agreement between methods doesn't show that they're right.", "quantities": [{"quantity": "drift_lost", "methods_and_checks": ["Plane-wave PAW DFT in the DFT code gave the probabilities with which the face reflects each Bloch state at the Fermi level of a half-infinite crystal into each other one. Boltzmann's equation then gave what that costs a current along the face, with the crystal's own band velocities and one mean free path for all states. Nothing is fitted. Structures were relaxed in r²SCAN (with rVV10 under a sheet), in cells about 1 nm wide, but for steps and ordered layers. A learned potential first relaxed any defects and roughness, and annealed or melted any cover that was laid at random, which may have ordered. All methods share those structures. Faces and their endings were chosen by their geometry, and not by their energies. drift_lost is 0 for a face that keeps every electron's velocity along it, and 1 for a diffuse one, and it passes 1 where electrons are turned back. One minus it is the specularity that gives a thick film the same resistivity under Fuchs' boundary condition on this crystal's own Fermi surface. That isn't the one that the free-electron formula would fit, nor the share that keeps its wavevector. The added resistivity times the thickness is for one such face on a film that is much thicker than the mean free path, and doesn't depend on that path. Both are means over the current's directions in the face, unless one is named. A point defect's cross-section is the rise in drift_lost over the flat bare face's, times the area for each defect. The atoms are frozen. Left out are roughness on scales beyond the cell, any conduction by surface states or by a covering layer itself, collisions while an electron lingers at the face, and a thin film's own quantised bands. This method missed its lab check. The main method differed from 14 measured rises in resistivity of thin single-crystal films, of 6 elemental metals, by a factor of 1.8 on average (all too low), with a guessed roughness or cover and the other face diffuse. In the one magnet it was over fourfold too low. It differed from 12 measured effects of covering or roughening a face by a factor of 2.0 on average, and on differences between one metal's covers did hardly better than predicting none. Nearly all of those measurements are from one laboratory. No compound has a firm check. Earlier calculations of scattering at faces missed too. For adsorbates in eight small cells, a cutoff of 570 eV, a thicker slab and a denser self-consistent mesh each moved drift_lost by at most 1.5%, four times the summed k-points by at most 3% (but one bare face's by 7%), and a deeper and finer relaxation by at most 6%. Cells 1.5 times as wide moved it by at most 3% for four rough faces and by +13% for an oxidised one, and raised four lone adsorbates' cross-sections by 0 to 23%. A smearing of 0.2 eV can itself change a face's reflections. Quantum wave packets, in tight-binding models fitted to DFT, were run on wide unrelaxed films 4 to 10 nm thick, with a lifetime of 15 fs. Their rise over the bulk's resistivity was the following multiple of this model's for the same finite film: 1.07 to 1.4 for rough Cu(111) and Cu(100), 1.4 to 1.6 for rough Rh(111), 1.6 to 2.4 for rough Mo(100), 0.8 to 0.9 for flat Cu(111), 1.2 to 1.3 for flat Rh(111), and 1.6 to 1.9 for flat Mo(100). On flat Cu(100) they gave a rise of 2 to 4%, where this model gives under 0.5%."], "members": [{"member": "TiSi2(001)", "note": "In this cell the flat bare face is reconstructed, with its outermost atoms 0.16 Å rms off the crystal's period. It may differ in another cell or when warm. So thin a layer of TiN can crystallise as it cools, and its scattering then hangs on how its count of atoms fits the cell.", "r²SCAN": 0.734, "PBEsol": 0.742, "LAK": 0.738}, {"member": "TiSi2(010), ending in Si that lies 0.72 Å above the next layer, of Ti", "note": "In this cell the flat bare face is reconstructed, with 4 of its atoms over 0.8 Å from any of the crystal's sites. It may differ in another cell or when warm. So thin a layer of TiN can crystallise as it cools, and its scattering then hangs on how its count of atoms fits the cell.", "r²SCAN": 0.801, "PBEsol": 0.799, "LAK": 0.815}], "agreement": {"margin": 0.02, "all methods": {"on_each_member's_sign": {"agree": 2, "disagree": 0}, "on_each_pair's_order": {"agree": 1, "disagree": 0}}, "PBEsol against r²SCAN": {"on_each_member's_sign": {"agree": 2, "disagree": 0}, "on_each_pair's_order": {"agree": 1, "disagree": 0}, "mean_difference": 0.003, "mean_absolute_difference_as_percent_of_the_mean_size": 0.7, "mean_absolute_difference_in_changes_between_members_as_percent_of_their_mean_size": 14.9}, "LAK against r²SCAN": {"on_each_member's_sign": {"agree": 2, "disagree": 0}, "on_each_pair's_order": {"agree": 1, "disagree": 0}, "mean_difference": 0.009, "mean_absolute_difference_as_percent_of_the_mean_size": 1.2, "mean_absolute_difference_in_changes_between_members_as_percent_of_their_mean_size": 14.9}}}, {"quantity": "one face's added resistivity times the film's thickness, in µΩ cm nm", "methods_and_checks": ["Plane-wave PAW DFT in the DFT code gave the probabilities with which the face reflects each Bloch state at the Fermi level of a half-infinite crystal into each other one. Boltzmann's equation then gave what that costs a current along the face, with the crystal's own band velocities and one mean free path for all states. Nothing is fitted. Structures were relaxed in r²SCAN (with rVV10 under a sheet), in cells about 1 nm wide, but for steps and ordered layers. A learned potential first relaxed any defects and roughness, and annealed or melted any cover that was laid at random, which may have ordered. All methods share those structures. Faces and their endings were chosen by their geometry, and not by their energies. drift_lost is 0 for a face that keeps every electron's velocity along it, and 1 for a diffuse one, and it passes 1 where electrons are turned back. One minus it is the specularity that gives a thick film the same resistivity under Fuchs' boundary condition on this crystal's own Fermi surface. That isn't the one that the free-electron formula would fit, nor the share that keeps its wavevector. The added resistivity times the thickness is for one such face on a film that is much thicker than the mean free path, and doesn't depend on that path. Both are means over the current's directions in the face, unless one is named. A point defect's cross-section is the rise in drift_lost over the flat bare face's, times the area for each defect. The atoms are frozen. Left out are roughness on scales beyond the cell, any conduction by surface states or by a covering layer itself, collisions while an electron lingers at the face, and a thin film's own quantised bands. This method missed its lab check. The main method differed from 14 measured rises in resistivity of thin single-crystal films, of 6 elemental metals, by a factor of 1.8 on average (all too low), with a guessed roughness or cover and the other face diffuse. In the one magnet it was over fourfold too low. It differed from 12 measured effects of covering or roughening a face by a factor of 2.0 on average, and on differences between one metal's covers did hardly better than predicting none. Nearly all of those measurements are from one laboratory. No compound has a firm check. Earlier calculations of scattering at faces missed too. For adsorbates in eight small cells, a cutoff of 570 eV, a thicker slab and a denser self-consistent mesh each moved drift_lost by at most 1.5%, four times the summed k-points by at most 3% (but one bare face's by 7%), and a deeper and finer relaxation by at most 6%. Cells 1.5 times as wide moved it by at most 3% for four rough faces and by +13% for an oxidised one, and raised four lone adsorbates' cross-sections by 0 to 23%. A smearing of 0.2 eV can itself change a face's reflections. Quantum wave packets, in tight-binding models fitted to DFT, were run on wide unrelaxed films 4 to 10 nm thick, with a lifetime of 15 fs. Their rise over the bulk's resistivity was the following multiple of this model's for the same finite film: 1.07 to 1.4 for rough Cu(111) and Cu(100), 1.4 to 1.6 for rough Rh(111), 1.6 to 2.4 for rough Mo(100), 0.8 to 0.9 for flat Cu(111), 1.2 to 1.3 for flat Rh(111), and 1.6 to 1.9 for flat Mo(100). On flat Cu(100) they gave a rise of 2 to 4%, where this model gives under 0.5%."], "members": [{"member": "TiSi2(001)", "note": "In this cell the flat bare face is reconstructed, with its outermost atoms 0.16 Å rms off the crystal's period. It may differ in another cell or when warm. So thin a layer of TiN can crystallise as it cools, and its scattering then hangs on how its count of atoms fits the cell.", "r²SCAN": 12.05, "PBEsol": 12.24, "LAK": 12.08}, {"member": "TiSi2(010), ending in Si that lies 0.72 Å above the next layer, of Ti", "note": "In this cell the flat bare face is reconstructed, with 4 of its atoms over 0.8 Å from any of the crystal's sites. It may differ in another cell or when warm. So thin a layer of TiN can crystallise as it cools, and its scattering then hangs on how its count of atoms fits the cell.", "r²SCAN": 15.5, "PBEsol": 15.49, "LAK": 15.78}], "agreement": {"margin": 0.3, "all methods": {"on_each_member's_sign": {"agree": 2, "disagree": 0}, "on_each_pair's_order": {"agree": 1, "disagree": 0}}, "PBEsol against r²SCAN": {"on_each_member's_sign": {"agree": 2, "disagree": 0}, "on_each_pair's_order": {"agree": 1, "disagree": 0}, "mean_difference": 0.09, "mean_absolute_difference_as_percent_of_the_mean_size": 0.7, "mean_absolute_difference_in_changes_between_members_as_percent_of_their_mean_size": 5.8}, "LAK against r²SCAN": {"on_each_member's_sign": {"agree": 2, "disagree": 0}, "on_each_pair's_order": {"agree": 1, "disagree": 0}, "mean_difference": 0.155, "mean_absolute_difference_as_percent_of_the_mean_size": 1.1, "mean_absolute_difference_in_changes_between_members_as_percent_of_their_mean_size": 7.2}}}]}